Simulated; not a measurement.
{"formula": "CsRbVS3", "space_group": "C2/m", "property": "lattice thermal conductivity", "of": {"temperature_K": 600}, "method": {"name": "the phonons' Boltzmann equation with three-phonon, four-phonon and isotope scattering, and wave-like tunnelling between branches, on forces from r²SCAN+rVV10", "program": "The DFT code, phono3py 4.13 and FourPhonon 1.3, with our own scripts for the force constants", "known_error": "In our tests near 300 K, some in PBEsol, crystals that were too anharmonic for this method or had imaginary modes came out at 0.3 to 4 times the measured value."}, "notes": ["Cs and Rb are ordered here on sites with like surroundings, over which a real sample may mix them at random. The conductivity is the ordered model's. Scattering by disorder is left out, so the disordered alloy's may be several times lower, above all where it mixes unlike masses.", "An element's sites are numbered in the order in which the structure lists them.", "Wavevectors q are in the reciprocal axes of the conventional cell."], "caution": "Some of these results are doubtful; see the notes after them.", "structure": {"cell": {"a": 13.49, "b": 7.053, "c": 9.813, "beta": 127.01}, "sites": [["Cs", "4i", 0.2077, 0, 0.8191], ["Rb", "4i", 0.4192, 0, 0.6483], ["V", "4i", 0.108, 0, 0.1674], ["S", "4g", 0, 0.2478, 0], ["S", "4i", 0.1107, 0, 0.3877], ["S", "4i", 0.2926, 0, 0.236]], "relaxed_in": "r²SCAN+rVV10", "starting_structure": "a calculated one from the Open Quantum Materials Database"}, "values": {"conductivity_W_per_m_K": null}, "ground_state": {"method": "r²SCAN+rVV10", "program": "dft", "energy_above_hull_meV_per_atom": 0, "magnetic_order": "none"}, "notes_on_the_results": {"notes": ["The conductivity isn't settled, since at 600 K the calculated widths of its phonons are on average 12.4% of their frequencies, and we trust this perturbation theory only up to 8%. Without four-phonon scattering, whose calculated rates are unsure once they are so high, the mean width would be 6.7%. The fitted force constants give no imaginary phonon.", "The solution itself came to 0.48 W/(m K), as a mean over directions. That and the figures below may be far off, and count as no values. In our tests, crystals that were too anharmonic mostly came out at 0.4 to 0.9 times their measured conductivities, but CuI at 4 times. The force constants were fitted to the forces in 118 randomly displaced supercells, with Born charges found by perturbation theory with r²SCAN.", "By direction, the solution came to 0.45 W/(m K) along a, 0.50 along b and 0.43 along c, and its principal values are 0.41, 0.50 and 0.54. The lowest lies 23° from c.", "The heat capacity is 1.30 MJ/(m³ K). In displacements as large as classical thermal motion's, the cubic forces are 27% of the harmonic ones. The strongest bonds set that figure, which says little of a loosely held atom. Over all the modes, most of which carry little heat, the phonons' widths are on average 12.4% of their frequencies, and would be 6.7% without four-phonon scattering. Four-phonon collisions make 23% of the scattering of those that carry the heat.", "Half of the heat is carried by phonons below 26 cm⁻¹, and nine tenths below 63, in a spectrum that reaches 515 and whose widest gap runs from 229 to 328. Half is carried by free paths of over 7.9 nm, in modes that hold 0.91% of the heat capacity. Half is carried by phonons that are faster than 1.9 km/s, and half by those that live longer than 3.8 ps. These medians follow whichever modes still carry the heat, so more scattering can raise them.", "By frequency, in steps of 20 cm⁻¹ from zero, the shares of the heat are 32, 46, 11, 4, 2 and 1%, with 4% above 120. By branch, counted from the lowest at each wavevector, the first 6 carry 33, 29, 20, 2, 2 and 1%, and the other 30 together 13%.", "These are the 8 modes with the largest shares of the heat on this mesh of 770 wavevectors, each with its number of equivalent wavevectors, its frequency, speed and lifetime, and their joint share: branch 3 at q = (1/5, 1/11, −1/7), ×4, 20 cm⁻¹, 2.8 km/s, 13 ps, 2.8%; branch 1 at q = (0, 1/11, 1/7), ×4, 13 cm⁻¹, 2.3 km/s, 11 ps, 1.8%; branch 3 at q = (1/5, 0, −1/7), ×2, 17 cm⁻¹, 3.0 km/s, 11 ps, 1.8%; branch 3 at q = (0, 1/11, 0), ×2, 15 cm⁻¹, 3.6 km/s, 9.9 ps, 1.6%; branch 3 at q = (0, 1/11, 1/7), ×4, 25 cm⁻¹, 3.3 km/s, 5.0 ps, 1.6%; branch 2 at q = (0, 0, 1/7), ×2, 12 cm⁻¹, 2.5 km/s, 13 ps, 1.6%; branch 1 at q = (1/5, 1/11, 0), ×4, 13 cm⁻¹, 2.0 km/s, 13 ps, 1.5%; branch 2 at q = (1/5, 0, 0), ×2, 12 cm⁻¹, 2.4 km/s, 14 ps, 1.5%. The modes nearest Γ also stand for the longer waves that the mesh misses, so their shares, and those of the lowest frequencies, depend on the mesh. The four-phonon rates are sampled at random, so the lifetime and share of a mode that is scattered mostly that way can be far off.", "It would be 29% higher without four-phonon scattering, the same with one isotope of each element, and the same by relaxation times, which treat every collision as resisting the flow. Tunnelling between modes gives 34% of it, or 0.17 W/(m K), which is left out of the shares of the heat above. Our own correction for the longest sound waves, which phono3py's mesh samples poorly, gives 8% of the conductivity. In grains of 100 nm, whose walls scatter every phonon, it is 0.45 W/(m K), or 94% as much. That includes 0.17 W/(m K) of tunnelling, which was calculated again with the walls' scattering added to the modes' widths. Of the heat in those grains, tunnelling aside, half is carried below 28 cm⁻¹ and nine tenths below 68, and the lowest three branches carry 80%. With tunnelling, the conductivity within such a grain is 0.41 W/(m K) along a, 0.46 along b and 0.40 along c. Tunnelling isn't calculated again for the mean values without four-phonon scattering and with one isotope of each element, but is held at 0.17 W/(m K).", "By the fitted force constants, the lowest optical mode at Γ is 37 cm⁻¹, moving the atoms mostly along b, with 66% of its kinetic energy on Cs and 32% on S (21% on S3); and the lowest mode of the waves that double the cell, at q = (1, 0, 1/2), is 21 cm⁻¹, moving the atoms mostly along b, with 31% of its kinetic energy on S (11% on S2 and 11% on S1), 27% on Cs, 25% on Rb and 17% on V. Under 40 cm⁻¹ the fit can be off by tens of cm⁻¹, and can hide a weak instability. A mode can be low because its atoms are heavy, so these shares needn't show which atom is held most loosely.", "At 600 K its phonons are strongly damped. Heat then also shifts their frequencies, which is left out, and can change the value by a third or more.", "A separate calculation of its harmonic spectrum, by frozen waves, found no imaginary mode at its own wavevectors.", "The remaining notes are on the crystal's structure and ground state.", "The crystal's relaxation began in space group P-1 with 12 atoms in the primitive cell, and ended within 0.03 Å of the higher symmetry of space group C2/m.", "At its size, the gap in r²SCAN+rVV10 is typically 20 to 40% too narrow, by our tests, and can be under half the real one."]}, "run_times": {"this_property": ["Drawing of randomly displaced supercells: 2 s on 4 vCPUs (AMD EPYC).", "r²SCAN+rVV10 single point, 122 runs: from 6 s (36 atoms, 6 k-points) to 38 s (36 atoms, 18 k-points) on 16 vCPUs, summing to 33 min.", "r²SCAN DFPT permittivity and Born charges with their ground state (12 atoms, 80 k-points, further k-points of its own for the field's response): 15 s on 16 vCPUs (AMD EPYC).", "phono3py and FourPhonon, phonon Boltzmann transport with three-phonon scattering and randomly sampled four-phonon processes, after a fit of force constants to given forces (12 atoms, 770 three-phonon q-points): 7.3 min on 16 vCPUs (AMD EPYC).", "Together these used 11 vCPU-hours."]}}